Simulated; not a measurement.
{"series": "Permittivity and gap: perovskite SrTiO₃ with n times 1 Si for Ti, with its cations in a quasi-random order, stress-free", "what_changes": "the share", "about": "These values are gathered from the members' own records, and the series may have further members that aren't given here. A pair of members is compared in the methods that have both. The methods disagree on it if two put it in opposite orders, each by more than any stated margin, and it's otherwise too close to tell if one is within that margin. Signs are counted likewise. A percentage is null where the mean size is within the margin. Agreement between methods doesn't show that they're right.", "quantities": [{"quantity": "1000 over the mean static permittivity", "methods_and_checks": [{"for": ["n = 0"], "about": "DFT in VASP at 0 K, in small ordered cells, from structures that the learned potential PET-MAD proposed. Each functional has its own relaxations. A ferroelectric cell's permittivity is that of one frozen domain. So a dopant or strain that makes it more polar can lower it here, and yet raise it at room temperature, by bringing the Curie point nearer. No such permittivity has a check against measurements. Of the checks against measurements that bear on such cells, r²SCAN+rVV10 passed 2 and missed 2, as the members' records say. Undoped SrTiO₃ is slightly ferroelectric here in r²SCAN+rVV10 and PBEsol, but not in the LDA, so a change that undoes this can raise its permittivity. The real crystal isn't polar even when cold, because of its ions' quantum motion, which is left out here."}, {"for": ["n = 1 in 8 formula units, Sr₈Ti₇SiO₂₄", "n = 1 in 4 formula units, Sr₄Ti₃SiO₁₂"], "about": "DFT in VASP at 0 K, in small ordered cells, from structures that the learned potential PET-MAD proposed. Each functional has its own relaxations. A ferroelectric cell's permittivity is that of one frozen domain. So a dopant or strain that makes it more polar can lower it here, and yet raise it at room temperature, by bringing the Curie point nearer. No such permittivity has a check against measurements. Of the checks against measurements that bear on such cells, r²SCAN+rVV10 passed 2 and missed 3, as the members' records say. It missed the check of changes with doping and alloying. A doped cell is one arrangement in one shape of cell, either of which can decide the sign of a change. Undoped SrTiO₃ is slightly ferroelectric here in r²SCAN+rVV10 and PBEsol, but not in the LDA, so a change that undoes this can raise its permittivity. The real crystal isn't polar even when cold, because of its ions' quantum motion, which is left out here."}], "members": [{"member": "n = 0", "note": "By formal charges, its ions' shifts give a polarisation in µC/cm² of 8.6 in r²SCAN+rVV10, 13.5 in PBEsol and 0 in the LDA. Its own record lists a doubt.", "r²SCAN+rVV10": 1.5, "PBEsol": 3.1, "LDA": 1.5}, {"member": "n = 1 in 8 formula units, Sr₈Ti₇SiO₂₄", "note": "Its own record lists a doubt.", "r²SCAN+rVV10": 3.0, "PBEsol": 1.5, "LDA": 5.0}, {"member": "n = 1 in 4 formula units, Sr₄Ti₃SiO₁₂", "r²SCAN+rVV10": 9.4, "PBEsol": 8.0, "LDA": 11.8}], "agreement": {"margin": 0.3, "all methods": {"on_each_member's_sign": {"agree": 3, "disagree": 0}, "on_each_pair's_order": {"agree": 2, "disagree": 1}}, "PBEsol against r²SCAN+rVV10": {"on_each_member's_sign": {"agree": 3, "disagree": 0}, "on_each_pair's_order": {"agree": 2, "disagree": 1}, "mean_difference": -0.433, "mean_absolute_difference_as_percent_of_the_mean_size": 32.4, "mean_absolute_difference_in_changes_between_members_as_percent_of_their_mean_size": 39.2}, "LDA against r²SCAN+rVV10": {"on_each_member's_sign": {"agree": 3, "disagree": 0}, "on_each_pair's_order": {"agree": 3, "disagree": 0}, "mean_difference": 1.47, "mean_absolute_difference_as_percent_of_the_mean_size": 31.7, "mean_absolute_difference_in_changes_between_members_as_percent_of_their_mean_size": 30.4}}}, {"quantity": "the permittivity between fields of ±1 MV/cm along the most polarisable axis", "methods_and_checks": [{"for": ["n = 0"], "about": "DFT in VASP at 0 K, in small ordered cells, from structures that the learned potential PET-MAD proposed. Each functional has its own relaxations. Of the checks against measurements that bear on such cells, r²SCAN+rVV10 passed none and missed 1, as the members' records say."}, {"for": ["n = 1 in 8 formula units, Sr₈Ti₇SiO₂₄", "n = 1 in 4 formula units, Sr₄Ti₃SiO₁₂"], "about": "DFT in VASP at 0 K, in small ordered cells, from structures that the learned potential PET-MAD proposed. Each functional has its own relaxations. Of the checks against measurements that bear on such cells, r²SCAN+rVV10 passed none and missed 1, as the members' records say. A doped cell is one arrangement in one shape of cell, either of which can decide the sign of a change."}], "members": [{"member": "n = 0", "note": "The field switches it in r²SCAN+rVV10 and PBEsol. Its own record lists a doubt.", "r²SCAN+rVV10": 239.0, "PBEsol": 267.0, "LDA": 195.0}, {"member": "n = 1 in 8 formula units, Sr₈Ti₇SiO₂₄", "note": "Its own record lists a doubt.", "r²SCAN+rVV10": 174.0, "PBEsol": 194.0, "LDA": 146.0}, {"member": "n = 1 in 4 formula units, Sr₄Ti₃SiO₁₂", "r²SCAN+rVV10": 102.0, "PBEsol": 112.0, "LDA": 85.2}], "agreement": {"margin": 5.8, "all methods": {"on_each_member's_sign": {"agree": 3, "disagree": 0}, "on_each_pair's_order": {"agree": 3, "disagree": 0}}, "PBEsol against r²SCAN+rVV10": {"on_each_member's_sign": {"agree": 3, "disagree": 0}, "on_each_pair's_order": {"agree": 3, "disagree": 0}, "mean_difference": 19.3, "mean_absolute_difference_as_percent_of_the_mean_size": 11.3, "mean_absolute_difference_in_changes_between_members_as_percent_of_their_mean_size": 13.1}, "LDA against r²SCAN+rVV10": {"on_each_member's_sign": {"agree": 3, "disagree": 0}, "on_each_pair's_order": {"agree": 3, "disagree": 0}, "mean_difference": -29.6, "mean_absolute_difference_as_percent_of_the_mean_size": 17.2, "mean_absolute_difference_in_changes_between_members_as_percent_of_their_mean_size": 19.9}}}, {"quantity": "the gap, in eV", "methods_and_checks": [{"for": ["n = 0"], "about": "DFT in VASP at 0 K, in small ordered cells, from structures that the learned potential PET-MAD proposed. Each functional has its own relaxations, but for the hybrids and any G₀W₀, which are on the r²SCAN+rVV10 structures. Of the checks against measurements that bear on such cells, HSE06 passed 1 and missed none, as the members' records say."}, {"for": ["n = 1 in 8 formula units, Sr₈Ti₇SiO₂₄", "n = 1 in 4 formula units, Sr₄Ti₃SiO₁₂"], "about": "DFT in VASP at 0 K, in small ordered cells, from structures that the learned potential PET-MAD proposed. Each functional has its own relaxations, but for the hybrids and any G₀W₀, which are on the r²SCAN+rVV10 structures. Of the checks against measurements that bear on such cells, HSE06 passed 1 and missed none, as the members' records say. A doped cell is one arrangement in one shape of cell, either of which can decide the sign of a change."}], "members": [{"member": "n = 0", "note": "Its own record lists a doubt.", "r²SCAN+rVV10": 2.38, "PBEsol": 2.12, "LDA": 1.98, "HSE06": 3.49, "dielectric-dependent hybrid": 3.42}, {"member": "n = 1 in 8 formula units, Sr₈Ti₇SiO₂₄", "note": "Its own record lists a doubt.", "r²SCAN+rVV10": 2.25, "PBEsol": 1.89, "LDA": 1.91, "HSE06": 3.36, "dielectric-dependent hybrid": 3.33}, {"member": "n = 1 in 4 formula units, Sr₄Ti₃SiO₁₂", "r²SCAN+rVV10": 2.24, "PBEsol": 1.91, "LDA": 1.95, "HSE06": 3.36, "dielectric-dependent hybrid": 3.41}], "agreement": {"margin": 0.02, "all methods": {"on_each_member's_sign": {"agree": 3, "disagree": 0}, "on_each_pair's_order": {"agree": 1, "disagree": 0, "too_close_to_tell": 2}}, "PBEsol against r²SCAN+rVV10": {"on_each_member's_sign": {"agree": 3, "disagree": 0}, "on_each_pair's_order": {"agree": 2, "disagree": 0, "too_close_to_tell": 1}, "mean_difference": -0.317, "mean_absolute_difference_as_percent_of_the_mean_size": 13.8, "mean_absolute_difference_in_changes_between_members_as_percent_of_their_mean_size": 71.4}, "LDA against r²SCAN+rVV10": {"on_each_member's_sign": {"agree": 3, "disagree": 0}, "on_each_pair's_order": {"agree": 2, "disagree": 0, "too_close_to_tell": 1}, "mean_difference": -0.343, "mean_absolute_difference_as_percent_of_the_mean_size": 15.0, "mean_absolute_difference_in_changes_between_members_as_percent_of_their_mean_size": 78.6}, "HSE06 against r²SCAN+rVV10": {"on_each_member's_sign": {"agree": 3, "disagree": 0}, "on_each_pair's_order": {"agree": 2, "disagree": 0, "too_close_to_tell": 1}, "mean_difference": 1.11, "mean_absolute_difference_as_percent_of_the_mean_size": 48.6, "mean_absolute_difference_in_changes_between_members_as_percent_of_their_mean_size": 7.1}, "dielectric-dependent hybrid against r²SCAN+rVV10": {"on_each_member's_sign": {"agree": 3, "disagree": 0}, "on_each_pair's_order": {"agree": 1, "disagree": 0, "too_close_to_tell": 2}, "mean_difference": 1.1, "mean_absolute_difference_as_percent_of_the_mean_size": 47.9, "mean_absolute_difference_in_changes_between_members_as_percent_of_their_mean_size": 92.9}}}]}